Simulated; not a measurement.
{"formula": "CuBeGaSe3", "space_group": "Cm", "property": "surface energy and band edges", "of": {"face": "(1 0 0)", "terminations": ["CuSe, with Ga at 1.99 Å beneath it as cut", "BeSe, with Se at 1.86 Å beneath it as cut"]}, "method": {"name": "r²SCAN on a slab", "program": "dft"}, "notes": ["The cut breaks 4.7 Be–Se (2.20 Å) and 4.7 Cu–Se (2.41 Å) bonds per nm², for the two new faces together.", "The slab's two sides differ, so its energy and stress are their means, and any pair of numbers is in the order of the terminations.", "The slab is bare and stoichiometric. A learned potential (PET-OMat) chose its cut.", "The remaining notes are on the crystal's structure and ground state.", "r²SCAN puts Cu's and Ag's filled d levels too high, so such a compound's gap is typically 0.6 to 1.1 eV too narrow, and can close."], "caution": "Some of these results are doubtful; see the notes after them.", "values": {"mean_surface_energy_J_per_m2": null, "ionisation_energy_eV": null, "electron_affinity_eV": null}, "structure": {"cell": {"a": 12.736, "b": 3.841, "c": 5.482, "beta": 115.42}, "sites": [["Cu", "2a", 0, 0, 0], ["Be", "2a", 0.3395, 0, 0.3417], ["Ga", "2a", 0.6694, 0, 0.6829], ["Se", "2a", 0.1771, 0, 0.4139], ["Se", "2a", 0.4933, 0, 0.7338], ["Se", "2a", 0.8373, 0, 0.1153]], "relaxed_in": "r²SCAN", "starting_structure": "a calculated one, made by putting other elements into a structure from the Materials Project or the Crystallography Open Database and relaxing it with the learned potential PET-OMat", "slab": {"atoms": 24, "thickness_A": 23.0, "surface_cell": {"a": 3.84, "b": 5.48, "gamma": 90.0}}}, "ground_state": {"method": "r²SCAN", "program": "dft", "energy_above_hull_meV_per_atom": 27, "magnetic_order": "none"}, "notes_on_the_results": {"notes": ["As cut, the slab has an electric field inside, from a polar cut or from charge that passes between its sides, and it wasn't relaxed. Another termination of this face needn't have one. Such a field tilts a slab's levels, and makes its energy depend on its thickness. So its figures are unreliable, and none is given as a value."], "on_the_method": {"known_error": "None applies, since it gives no value."}}, "run_times": {"this_property": ["The learned potential PET-OMat, first guess at the structure, which DFT may not use (6 atoms): 12 s on 4 vCPUs (AMD EPYC).", "The learned potential PET-OMat, screening and relaxations of candidate slabs, 5 runs (at most 128 atoms): from 26 s (1 face) to 3.9 min (15 faces) on 16 vCPUs, summing to 6.4 min.", "r²SCAN relaxation in a fixed cell, 4 runs (6 k-points, cell with vacuum): from 27 s (36 atoms, 5 steps) to 69 s (54 atoms, 6 steps) on 16 vCPUs (AMD EPYC), summing to 3.1 min.", "r²SCAN single point, 11 runs: from 11 s (6 atoms, 104 k-points) to 65 s (36 atoms, 8 k-points, cell with vacuum) on 4 vCPUs (AMD EPYC), summing to 5.5 min.", "r²SCAN single point, 18 runs: from 29 s (30 atoms, 36 k-points, cell with vacuum) to 5.1 min (60 atoms, 72 k-points, cell with vacuum) on 16 vCPUs (AMD EPYC), summing to 29 min.", "r²SCAN single point with band energies, 2 runs (54 atoms, cell with vacuum): 97 s (12 k-points, bands at 17 k-points) and 2.8 min (8 k-points, bands at 22 k-points) on 16 vCPUs (AMD EPYC).", "r²SCAN single point with band energies, 2 runs (6 atoms, bands at 1 k-point): 12 s (72 k-points) and 13 s (135 k-points) on 4 vCPUs (AMD EPYC).", "HSE06 single point with band energies (6 atoms, 135 k-points, bands at 4 k-points): 23 s on 16 vCPUs (AMD EPYC).", "HSE06 single point, 2 runs (36 atoms, cell with vacuum): 14 min (6 k-points) and 26 min (4 k-points) on 16 vCPUs (AMD EPYC).", "Together these used 23 vCPU-hours.", "These runs were for 7 cuts of its faces together."]}}